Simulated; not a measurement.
{"formula": "ScTiB3", "space_group": "Cmcm", "property": "Bader charges", "method": {"name": "r²SCAN, with Bader's analysis of the density", "program": "our DFT code", "known_error": "In our tests on over 100 crystals, our DFT code's and VASP's mean charges of an element differed by 0.01 e in the median, and by about 0.3 e at most, in perchlorates, where our DFT code's match a calculation with all the electrons."}, "notes": ["Sites are numbered by element in the order of the structure's list, and are given only where an element's atoms differ by 0.05 e or more.", "A Bader charge is not an oxidation state: in a salt it's usually smaller, and in an alloy it also counts how the atoms share the space.", "Our own script averages the atoms' charges, and gives any maximum of the density on a bond between two like atoms of a non-metal or metalloid to those atoms.", "Electrons between the atoms, as in an electride, count as an atom's unless the density has a maximum there."], "structure": {"cell": {"a": 3.42, "b": 19.315, "c": 3.102}, "sites": [["Sc", "4c", 0, 0.0717, 0.25], ["Ti", "4c", 0, 0.796, 0.25], ["B", "4c", 0, 0.3813, 0.25], ["B", "4c", 0, 0.477, 0.25], ["B", "4c", 0, 0.6682, 0.25]], "relaxed_in": "r²SCAN", "starting_structure": "a calculated one from the Alexandria database"}, "values": {"mean_charges_e": {"Sc": 1.59, "Ti": 1.37, "B": -0.99}, "charges_of_unlike_sites_e": {"B1": -0.88, "B2": -0.78, "B3": -1.29}, "mean_basin_volumes_Å3": {"Sc": 9.0, "Ti": 10.0, "B": 10.7}}, "ground_state": {"method": "r²SCAN", "program": "our DFT code", "energy_above_hull_meV_per_atom": 70, "magnetic_order": "none"}, "run_times": {"this_property": ["Our DFT code, r²SCAN single point with Bader charges (10 atoms, 880 k-points): 36 s on 4 vCPUs (Intel Xeon)."]}}